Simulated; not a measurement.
{"property": "formation energy and charge levels of a defect in a 2D semiconductor or insulator", "host": "monolayer MoTe₂ (2H)", "formula": "MoTe2", "defect": "Sb on a site of Mo beside O on a site of Te", "symbol": "Sb_Mo–O_Te", "series": ["Atoms on a site of Mo, beside O on a site of Te, in monolayer MoTe₂, with what is put in changing", "Monolayers with Sb on the site of a cation beside O on the site of an anion, with the host changing"], "method": "Plane-wave PAW DFT in our DFT code, on a free-standing monolayer that repeats only in its plane, with no symmetry and no vibrations. r²SCAN+rVV10 made 83 rough relaxations in a cell of 36 sites at one k-point, from different sites, remade bonds, random moves and net spins, and from the lowest neutral shapes among 120 relaxations in a learned potential. The search had no starts from the learned potential PET-MAD. In 3,051 other cases its starts gave a neutral form over 0.1 eV (4% of a typical gap) below the other first starts' in 1.0%, and such a form of another defect in 2.4%. That test covered only neutral states. r²SCAN+rVV10 relaxed the lowest few at each charge in the main cell of 108 sites at Γ, and HSE06, which has no dispersion here, relaxed the lowest few of those, and each charge's shape at the next. r²SCAN+rVV10 also tried HSE06's lowest. rev-vdW-DF2 relaxed only r²SCAN+rVV10's lowest, or failing that HSE06's. Each of these three functionals has its own lattice, which is held. Forces were brought under 0.025 eV/Å. The charges from −2 to +2 were tried. The screened hybrid is a single point on HSE06's structure. It is r²SCAN with a share of exact exchange that follows the sheet's calculated screening, from 5% at short range to 100% at long range. Spin–orbit coupling is only in the values that name it, which are single points with any moment along the normal. Each listed charge's lowest state in the main cell was tested by our DFT code's search for lower electronic states. A charged cell is corrected to a lone defect by our own form of the dielectric-slab correction (after Komsa and others, Phys. Rev. X 4, 031044), with r²SCAN+rVV10's static polarisabilities and the far atoms' potentials.", "lab_check_and_known_error": "This kind missed its lab check for levels, sites and ionisation energies, and passed it for the type of doping. The levels were measured by tunnelling in Mo and W dichalcogenides on substrates, while these sheets are free, and are themselves uncertain by 0.1 to 0.35 eV. With spin–orbit shifts added, HSE06's one-electron levels missed 21 measured depths by 0.30 eV on average (14% of the gap, against a mark of 10%), mostly by being shallower, and ordered 87% of clearly different pairs rightly. Its charge transition levels missed 12 by 0.29 eV (15%), the screened hybrid's by 0.27 (14%), and both ordered only 55% rightly. HSE06 had the measured type of doping in 24 of 26 cases, and the site, shape or spin in 10 of 14, some of them measured on thicker crystals, and two hosts' ionisation energies missed by 3% on average. Before doubtful measurements were set aside those were 25 of 29, 10 of 15 and, for three hosts, 6%. No formation energy was checked against a measurement. In r²SCAN+rVV10, and mostly in Mo and W dichalcogenides, a cell about twice as large moved formation energies and levels by 0.02 eV on average (under 1% of the mean energy or gap), though a shallow carrier's can move by 0.2. In that functional VASP repeated 49 formation energies to 0.02 eV on average (0.7% of their mean size), and 99 levels to under 0.01 eV (0.3% of the gap). In 59 cases from across this kind, a search with three times the starts found an HSE06 state that was over 0.1 eV lower (4% of a typical gap) at 10 of 195 charges, by up to 0.85 eV, though at none in a Mo or W dichalcogenide.", "definitions": "A defect counts as named while its guests stay near their sites and no other atom leaves its own by most of a bond. Other defects of the same atoms, such as swaps, weren't searched in full. Charge transition levels are thermodynamic, between the lowest shapes and spins found at each charge, and include the weakly screened energy of charging a sheet in vacuum. Of the band gaps, only the screened hybrid's and G₀W₀'s have that energy too, so a level just beyond another method's edge (a negative depth) can be inside a free sheet's gap. The screened hybrid's depths can be a few tenths of an eV too large, as its gap is mostly wider than G₀W₀'s and lacks spin–orbit coupling. A substrate or a dielectric would narrow the gap, and make donors and acceptors shallower. A carrier spreads over the cell if its mean weight on the outer half of the atoms is over 60% of that on all. A charge that is only such a carrier isn't counted, and a method that doesn't hold a charge has no value for its levels. A defect that is positive at mid-gap acts as a donor, and one that is negative as an acceptor, while a neutral one may still be a deep trap. There two charges are given where a level lies within 0.1 eV, and a neutral defect's spread carrier counts as given up. The screening length is 2π times the in-plane polarisability. One-electron levels are Kohn–Sham eigenvalues above that method's valence band, aligned by the far atoms with no charge correction. They're among the ten bands on either side of the last filled one, less those that spread over the cell. Without spin or spin–orbit coupling each holds two electrons. HSE06's solid reservoirs have r²SCAN+rVV10's cells, which are scaled to its own minimum unless they hold layers, chains or molecules. In a limit that is rich in one of the host's elements, the monolayer sets the other's, and no further compound is considered. A method in which the monolayer is unstable against its elements has no such limits. Heights count from the bent sheet, and nearest atoms are in Å from the defect's middle, with z along the normal. Moments are Hirshfeld's. A small v is a vacancy.", "notes": ["Sb_Mo–O_Te(+1) has opposed moments in HSE06, which favours them, so it may be a broken-symmetry stand-in for the true spin state. Its largest moment is 0.6 μB there, and 0.5 in r²SCAN+rVV10.", "Sb_Mo–O_Te(-1) has opposed moments in HSE06, which favours them, so it may be a broken-symmetry stand-in for the true spin state. Its largest moment is 0.7 μB there, and 0.0 in r²SCAN+rVV10.", "Sb_Mo–O_Te(-2) has opposed moments in HSE06, which favours them, so it may be a broken-symmetry stand-in for the true spin state. Its largest moment is 0.8 μB there, and 0.6 in r²SCAN+rVV10.", "In HSE06 the level to the charge +2 lies well inside the valence band, and isn't listed.", "In HSE06 the charge +1 is stable over less than 0.15 eV, which is within the method's error.", "In HSE06 and the screened hybrid the charge -2 is stable over less than 0.15 eV, which is within the method's error."], "host_values": {"lattice_constants_Å": {"HSE06": [3.512], "r²SCAN+rVV10": [3.54], "rev-vdW-DF2": [3.538]}, "bonds_in_HSE06_Å": {"Mo–Te": [2.7]}, "band_gap_eV": {"HSE06": 1.57, "screened hybrid": 1.9, "r²SCAN+rVV10": 1.17, "rev-vdW-DF2": 1.11, "r²SCAN+rVV10 with spin–orbit coupling": 1.04, "G₀W₀ from r²SCAN, on HSE06's structure": 1.67}, "valence_band_from_the_vacuum_eV": {"HSE06": -5.22, "screened hybrid": -5.4, "r²SCAN+rVV10": -5.08, "rev-vdW-DF2": -5.08, "r²SCAN+rVV10 with spin–orbit coupling": -4.95}, "static_screening_length_in_r²SCAN+rVV10_Å": 67.6, "carriers_trapped_by_the_perfect_sheet": {"about": "In the same cells and methods, the sheet with no defect was searched for a pair of holes or of electrons that traps itself, from joined atoms and broken bonds, and in HSE06 for a single carrier, from a few distortions. A positive depth means that they are lower trapped than in the band, and a negative one that the state is metastable. No barrier to trapping was calculated, and none of this was checked against a measurement.", "states": [{"carriers": "an electron", "structure_in_HSE06": "No bond is made or broken. The largest moment is 0.78 μB, on Mo.", "transition": "(0/-1)", "below_the_conduction_band_eV": {"HSE06": -0.06, "screened hybrid": 0.02}}, {"carriers": "two electrons", "structure_in_HSE06": "No bond is made or broken. The largest moment is 0.80 μB, on Mo.", "transition": "(0/-2)", "below_the_conduction_band_eV": {"HSE06": -0.33, "screened hybrid": -0.24}}]}, "formation_energy_eV_per_formula_unit": {"HSE06": -1.0, "r²SCAN+rVV10": -0.66, "rev-vdW-DF2": -0.53}}, "formation_energy_when_neutral_eV": {"from solid Sb (R-3m), O₂ gas, bcc Mo and solid Te (P3_121)": {"HSE06": 2.05, "r²SCAN+rVV10": 1.34, "rev-vdW-DF2": 1.12}, "on the two limits": "They are lower bounds, since a guest's own compounds with the host's elements may form first, which can raise them by several eV.", "Mo-rich, with Sb from solid Sb (R-3m) and O from O₂ gas": {"HSE06": 1.55, "r²SCAN+rVV10": 1.01, "rev-vdW-DF2": 0.86}, "Te-rich, with Sb from solid Sb (R-3m) and O from O₂ gas": {"HSE06": 1.05, "r²SCAN+rVV10": 0.68, "rev-vdW-DF2": 0.59}}, "energy_to_part_it_into_its_two_neutral_defects_eV": {"HSE06": 0.23, "r²SCAN+rVV10": 0.26, "rev-vdW-DF2": 0.3}, "charge_with_the_Fermi_level_at_mid_gap": {"HSE06": "0 or -1", "screened hybrid": "0", "r²SCAN+rVV10": "0 or -1", "rev-vdW-DF2": "0 or -1"}, "charges_stable_within_the_gap": {"HSE06": [1, 0, -1, -2], "screened hybrid": [1, 0, -1, -2]}, "charge_transition_levels": [{"transition": "(+1/0)", "from_the_vacuum_eV": {"HSE06": -5.09, "screened hybrid": -5.11, "r²SCAN+rVV10": -5.14, "rev-vdW-DF2": -5.13, "r²SCAN+rVV10 with spin–orbit coupling": -5.11}, "above_the_valence_band_eV": {"HSE06": 0.13, "screened hybrid": 0.29, "r²SCAN+rVV10": -0.07, "rev-vdW-DF2": -0.05, "r²SCAN+rVV10 with spin–orbit coupling": -0.17}, "below_the_conduction_band_eV": {"HSE06": 1.44, "screened hybrid": 1.61, "r²SCAN+rVV10": 1.24, "rev-vdW-DF2": 1.16, "r²SCAN+rVV10 with spin–orbit coupling": 1.2}}, {"transition": "(0/-1)", "from_the_vacuum_eV": {"HSE06": -4.37, "screened hybrid": -4.33, "r²SCAN+rVV10": -4.4, "rev-vdW-DF2": -4.51, "r²SCAN+rVV10 with spin–orbit coupling": -4.38}, "above_the_valence_band_eV": {"HSE06": 0.84, "screened hybrid": 1.07, "r²SCAN+rVV10": 0.67, "rev-vdW-DF2": 0.57, "r²SCAN+rVV10 with spin–orbit coupling": 0.56}, "below_the_conduction_band_eV": {"HSE06": 0.73, "screened hybrid": 0.84, "r²SCAN+rVV10": 0.5, "rev-vdW-DF2": 0.54, "r²SCAN+rVV10 with spin–orbit coupling": 0.47}}, {"transition": "(-1/-2)", "from_the_vacuum_eV": {"HSE06": -3.67, "screened hybrid": -3.63, "r²SCAN+rVV10": -3.59, "rev-vdW-DF2": -3.57, "r²SCAN+rVV10 with spin–orbit coupling": -3.57}, "above_the_valence_band_eV": {"HSE06": 1.55, "screened hybrid": 1.77, "r²SCAN+rVV10": 1.48, "rev-vdW-DF2": 1.51, "r²SCAN+rVV10 with spin–orbit coupling": 1.37}, "below_the_conduction_band_eV": {"HSE06": 0.02, "screened hybrid": 0.13, "r²SCAN+rVV10": -0.31, "rev-vdW-DF2": -0.4, "r²SCAN+rVV10 with spin–orbit coupling": -0.34}, "notes_on_the_results": {"caution": ["In HSE06 and the screened hybrid the perfect sheet's own level for trapped electrons is deeper than this one or within 0.2 eV of it, so in this step the defect holds them little better, if at all."]}}], "agreement_of_the_methods": "HSE06, r²SCAN+rVV10 and rev-vdW-DF2 agree on the sign of the formation energy from the elements, and span 0.93 eV, or 45% of the largest. HSE06, screened hybrid, r²SCAN+rVV10 and rev-vdW-DF2 agree on its charge at mid-gap, though a level lies close to there. From the vacuum, the 4 functionals' (+1/0) levels span 0.05 eV, or 3% of HSE06's gap. From the vacuum, the 4 functionals' (0/-1) levels span 0.18 eV, or 11% of HSE06's gap. From the vacuum, the 4 functionals' (-1/-2) levels span 0.10 eV, or 6% of HSE06's gap.", "states": [{"charge": 1, "method": "HSE06", "net_spin_μB": 0, "structure": "One Sb lies 0.11 Å along the normal and 0.71 Å sideways from a site of Mo, with 1 O at 2.26 Å, 4 Te at 2.81, 2.88, 2.90 and 3.21 Å and 3 Mo at 2.87, 3.08 and 3.48 Å. From it, that site's other neighbours are 1 Te at 3.36 Å. One O lies 0.91 Å inwards and 0.41 Å sideways from a site of Te, with 2 Mo at 1.94 and 2.11 Å and 1 Sb at 2.26 Å. The two sites are 2.71 Å apart. The Sb and the O are 2.27 Å apart.", "largest_moments_μB": ["Mo -0.61", "Mo -0.52", "Te 0.49", "Te 0.41", "Mo -0.22", "Mo -0.17", "Mo 0.13"], "Bader_charges_e": ["Sb +0.69", "O -1.13"], "one_electron_levels_in_the_gap_eV": {"HSE06": ["0.80: up, empty, 69% on Mo, 28% on Te", "1.11: up, empty, 57% on Mo, 36% on Te, 5% on O", "1.44: up, empty, 74% on Mo, 24% on Te", "0.71: down, empty, 83% on Te, 13% on Mo", "0.95: down, empty, 48% on Te, 43% on Mo, 6% on Sb", "1.06: down, empty, 74% on Mo, 23% on Te", "1.56: down, empty, 64% on Mo, 34% on Te"], "r²SCAN+rVV10 with spin–orbit coupling": ["0.24: empty", "0.32: empty", "0.53: empty", "0.61: empty", "0.65: empty", "0.91: empty"]}, "charge_correction_eV": 0.65, "nearest_atoms": ["Sb 0.31 -0.98 -0.20", "O -0.31 0.98 0.76", "Mo -1.79 1.80 -0.20", "Mo 1.42 1.67 -0.21", "Te -2.07 -2.49 1.63", "Te -2.09 -2.54 -1.65", "Te 1.74 -2.67 -1.93", "Te 1.68 -2.60 1.77", "Te -0.25 0.91 -2.30", "Mo 3.35 -1.42 -0.09", "Te -1.93 3.66 1.72", "Te 1.48 3.59 1.68", "Te -3.55 0.65 1.63", "Te 3.15 0.63 1.67", "Mo 1.67 -4.60 -0.01", "Mo -2.11 -4.63 0.01", "Mo -3.93 -1.50 -0.02", "Te 3.30 0.62 -1.90", "Mo -0.23 4.67 -0.12"], "next_states_found": [{"higher_by_eV": {"HSE06": 0.09}, "net_spin_μB": 0, "structure": "One Sb lies 0.42 Å along the normal and 0.69 Å sideways from a site of Mo, with 1 O at 2.36 Å, 4 Te at 2.76, 2.81, 2.85 and 3.00 Å and 3 Mo at 2.91, 3.07 and 3.49 Å. From it, that site's other neighbours are 1 Te at 3.70 Å. One O lies 0.99 Å inwards and 0.38 Å sideways from a site of Te, with 2 Mo at 1.90 and 2.11 Å and 1 Sb at 2.36 Å. The two sites are 2.71 Å apart. The sheet bends by 0.2 Å across the cell. The Sb and the O are 2.36 Å apart."}]}, {"charge": 0, "method": "HSE06", "net_spin_μB": 1, "structure": "One Sb lies 0.11 Å along the normal and 0.46 Å sideways from a site of Mo, with 1 O at 2.26 Å, 5 Te at 2.84, 2.92 (×2), 3.06 and 3.17 Å and 3 Mo at 3.04, 3.31 and 3.44 Å. One O lies 0.92 Å inwards and 0.34 Å sideways from a site of Te, with 2 Mo at 1.95 and 2.09 Å and 1 Sb at 2.26 Å. The two sites are 2.71 Å apart. The Sb and the O are 2.26 Å apart.", "largest_moments_μB": ["Mo 0.61", "Mo 0.46", "Mo 0.30", "Mo 0.13", "Mo -0.12", "Te -0.10", "Mo 0.09"], "Bader_charges_e": ["Sb +0.85", "O -1.14"], "one_electron_levels_in_the_gap_eV": {"HSE06": ["0.08: up, filled, 76% on Te, 20% on Mo", "0.94: up, empty, 51% on Te, 38% on Mo, 6% on Sb", "1.16: up, empty, 74% on Mo, 23% on Te", "0.06: down, filled, 56% on Mo, 39% on Te, 5% on Sb", "0.88: down, empty, 67% on Mo, 30% on Te", "1.23: down, empty, 53% on Mo, 39% on Te, 5% on O"], "r²SCAN+rVV10 with spin–orbit coupling": ["0.40: empty", "0.54: empty", "0.74 (×2): empty"]}, "nearest_atoms": ["Sb 0.20 -1.01 -0.20", "O -0.20 1.01 0.74", "Mo -1.67 1.88 -0.20", "Mo 1.52 1.73 -0.20", "Te -1.95 -2.35 1.70", "Te -2.00 -2.43 -1.78", "Te 1.81 -2.46 1.75", "Te 1.86 -2.54 -1.92", "Te -0.14 0.99 -2.29", "Mo 3.50 -1.31 -0.08", "Te -1.82 3.74 1.72", "Te -3.44 0.73 1.62", "Te 1.59 3.67 1.68", "Te 3.26 0.72 1.67", "Mo -1.99 -4.46 0.00", "Mo 1.78 -4.48 -0.02", "Mo -3.79 -1.41 -0.04", "Mo -0.13 4.77 -0.11", "Te 3.39 0.71 -1.88"], "next_states_found": [{"higher_by_eV": {"HSE06": 0.26}, "net_spin_μB": 3, "structure": "One Sb lies 0.06 Å along the normal and 0.69 Å sideways from a site of Mo, with 1 O at 2.33 Å, 4 Te at 2.81, 2.91 (×2) and 3.25 Å and 3 Mo at 2.90, 3.10 and 3.49 Å. From it, that site's other neighbours are 1 Te at 3.34 Å. One O lies 0.89 Å inwards and 0.48 Å sideways from a site of Te, with 2 Mo at 1.93 and 2.07 Å and 1 Sb at 2.33 Å. The two sites are 2.71 Å apart. The Sb and the O are 2.32 Å apart."}]}, {"charge": -1, "method": "HSE06", "net_spin_μB": 0, "structure": "One Sb lies 0.09 Å along the normal and 0.51 Å sideways from a site of Mo, with 1 O at 2.34 Å, 5 Te at 2.82, 2.90, 2.95, 3.08 and 3.20 Å and 3 Mo at 3.02, 3.26 and 3.51 Å. One O lies 0.92 Å inwards and 0.40 Å sideways from a site of Te, with 2 Mo at 1.92 and 2.08 Å and 1 Sb at 2.34 Å. The two sites are 2.71 Å apart. Of the host's atoms, these have drawn together: Mo–Mo from 3.51 to 3.16 Å. The Sb and the O are 2.34 Å apart.", "largest_moments_μB": ["Mo 0.71", "Mo -0.66", "Mo -0.42", "Mo 0.17", "Mo 0.16", "Mo 0.10", "Te 0.10"], "Bader_charges_e": ["Sb +0.81", "O -1.12"], "one_electron_levels_in_the_gap_eV": {"HSE06": ["0.05: up, filled, 65% on Mo, 30% on Te", "0.08: up, filled, 79% on Te, 17% on Mo", "0.36: up, filled, 55% on Mo, 39% on Te, 5% on Sb", "1.10: up, empty, 53% on Mo, 38% on Te, 6% on O", "1.52: up, empty, 75% on Mo, 24% on Te", "0.07: down, filled, 57% on Mo, 38% on Te", "0.15: down, filled, 70% on Mo, 28% on Te", "0.20: down, filled, 79% on Te, 17% on Mo", "1.15: down, empty, 48% on Mo, 44% on Te, 5% on Sb", "1.44: down, empty, 72% on Mo, 26% on Te"], "r²SCAN+rVV10 with spin–orbit coupling": ["0.03 (×2): filled", "0.22 (×2): filled", "0.71 (×2): empty"]}, "charge_correction_eV": 0.64, "nearest_atoms": ["Sb 0.26 -1.04 -0.18", "O -0.26 1.04 0.75", "Mo -1.70 1.88 -0.19", "Mo 1.46 1.73 -0.19", "Te -1.95 -2.37 1.71", "Te -1.99 -2.44 -1.76", "Te 1.86 -2.56 -1.93", "Te 1.82 -2.49 1.78", "Te -0.18 0.97 -2.29", "Mo 3.50 -1.38 -0.08", "Te -1.85 3.74 1.72", "Te 1.56 3.66 1.69", "Te -3.46 0.72 1.63", "Te 3.22 0.69 1.66", "Mo -2.00 -4.47 0.01", "Mo -3.79 -1.43 -0.03", "Mo 1.78 -4.53 -0.03", "Mo -0.15 4.77 -0.11", "Te 3.35 0.68 -1.85"], "next_states_found": [{"higher_by_eV": {"HSE06": 0.1}, "net_spin_μB": 2, "structure": "One Sb lies 0.12 Å along the normal and 0.45 Å sideways from a site of Mo, with 1 O at 2.41 Å, 5 Te at 2.81, 2.92, 2.94, 3.07 and 3.21 Å and 2 Mo at 3.07 and 3.27 Å. One O lies 0.91 Å inwards and 0.43 Å sideways from a site of Te, with 2 Mo at 1.91 and 2.06 Å and 1 Sb at 2.41 Å. The two sites are 2.71 Å apart. Of the host's atoms, these have drawn together: Mo–Mo from 3.51 to 3.16 Å. The Sb and the O are 2.41 Å apart."}]}, {"charge": -2, "method": "HSE06", "net_spin_μB": 1, "structure": "One Sb lies 0.53 Å sideways from a site of Mo, with 1 O at 2.23 Å, 5 Te at 2.89, 2.91, 2.94, 3.13 and 3.20 Å and 3 Mo at 3.00, 3.23 and 3.42 Å. One O lies 0.88 Å inwards and 0.36 Å sideways from a site of Te, with 2 Mo at 2.00 and 2.06 Å and 1 Sb at 2.23 Å. The two sites are 2.70 Å apart. The Sb and the O are 2.23 Å apart.", "largest_moments_μB": ["Mo 0.78", "Mo 0.78", "Mo -0.60", "Mo -0.53", "Mo 0.18", "Mo 0.18", "Te 0.14"], "Bader_charges_e": ["Sb +0.88", "O -1.17"], "one_electron_levels_in_the_gap_eV": {"HSE06": ["0.11: up, filled, 60% on Mo, 35% on Te", "0.16: up, filled, 78% on Te, 19% on Mo", "0.24: up, filled, 66% on Mo, 30% on Te", "0.58: up, filled, 55% on Te, 33% on Mo, 6% on Sb, 5% on O", "0.07: down, filled, 68% on Mo, 28% on Te", "0.21: down, filled, 59% on Mo, 37% on Te", "0.25: down, filled, 49% on Mo, 46% on Te", "0.34: down, filled, 78% on Te, 18% on Mo", "1.32: down, empty, 49% on Mo, 46% on Te"], "r²SCAN+rVV10 with spin–orbit coupling": ["0.04 (×2): filled", "0.11: filled", "0.19: filled", "0.23: filled", "0.26: filled", "0.53: filled", "0.92: empty"]}, "charge_correction_eV": 2.62, "nearest_atoms": ["Sb 0.20 -1.00 -0.11", "O -0.20 1.00 0.80", "Mo -1.73 1.83 -0.18", "Mo 1.45 1.73 -0.19", "Te -2.00 -2.41 1.73", "Te -2.02 -2.46 -1.77", "Te 1.79 -2.56 -1.95", "Te 1.77 -2.51 1.86", "Te -0.17 0.89 -2.30", "Mo 3.41 -1.39 -0.06", "Te 1.54 3.66 1.70", "Te -1.86 3.71 1.73", "Te -3.49 0.67 1.63", "Te 3.19 0.68 1.66", "Mo -2.05 -4.49 0.01", "Mo -3.82 -1.46 -0.03", "Mo 1.76 -4.52 -0.01", "Mo -0.16 4.75 -0.11", "Te 3.32 0.66 -1.85"], "next_states_found": [{"higher_by_eV": {"HSE06": 0.14}, "net_spin_μB": 3, "structure": "One Sb lies 0.07 Å along the normal and 0.48 Å sideways from a site of Mo, with 1 O at 2.29 Å, 5 Te at 2.87, 2.91, 2.97, 3.11 and 3.22 Å and 3 Mo at 3.05, 3.27 and 3.45 Å. One O lies 0.89 Å inwards and 0.40 Å sideways from a site of Te, with 2 Mo at 1.98 and 2.03 Å and 1 Sb at 2.29 Å. The two sites are 2.71 Å apart. Of the host's atoms, these have drawn together: Mo–Mo from 3.51 to 3.15 Å. The Sb and the O are 2.29 Å apart."}]}], "lowest_neutral_shapes_of_the_search": [{"method": "r²SCAN+rVV10, roughly, in the small cell", "above_the_lowest_eV": 0.0, "net_spin_μB": 1, "structure": "One Sb lies 0.05 Å along the normal and 0.49 Å sideways from a site of Mo, with 1 O at 2.21 Å, 5 Te at 2.86, 2.90, 2.93, 3.09 and 3.18 Å and 3 Mo at 3.05, 3.39 and 3.42 Å. One O lies 0.89 Å inwards and 0.34 Å sideways from a site of Te, with 2 Mo at 1.99 and 2.10 Å and 1 Sb at 2.21 Å. The two sites are 2.71 Å apart. The Sb and the O are 2.22 Å apart."}, {"method": "r²SCAN+rVV10, roughly, in the small cell", "above_the_lowest_eV": 0.17, "net_spin_μB": 1, "structure": "One Sb lies 0.19 Å along the normal and 0.69 Å sideways from a site of Mo, with 1 O at 2.34 Å, 4 Te at 2.80, 2.88, 2.93 and 3.10 Å and 3 Mo at 2.94, 3.15 and 3.49 Å. From it, that site's other neighbours are 1 Te at 3.49 Å. One O lies 0.90 Å inwards and 0.43 Å sideways from a site of Te, with 2 Mo at 1.94 and 2.09 Å and 1 Sb at 2.34 Å. The two sites are 2.71 Å apart. The Sb and the O are 2.34 Å apart."}, {"method": "r²SCAN+rVV10, roughly, in the small cell", "above_the_lowest_eV": 1.7, "net_spin_μB": 1, "structure": "One Mo lies 0.20 Å from the sheet's middle plane, in a hollow, with 2 Mo at 2.66 and 2.70 Å and 7 Te at 2.70 (×2), 2.72, 2.76, 2.87, 2.95 and 3.02 Å. One Sb lies 0.53 Å along the normal and 0.47 Å sideways from a site of Mo, with 1 O at 1.98 Å, 4 Te at 2.84 and 2.91 (×3) Å and 1 Mo at 3.18 Å. From it, that site's other neighbours are 1 Te at 3.42 Å. One O lies 0.33 Å inwards and 0.71 Å sideways from a site of Te, with 1 Sb at 1.98 Å and 1 Mo at 2.00 Å. A site of Mo is empty, and around it Te–Te is 3.26, 3.41, 3.56, 3.60, 3.77 and 4.22 Å, against 3.54 and 3.59 Å in the perfect sheet. The Sb and the O are 1.97 Å apart."}, {"method": "r²SCAN+rVV10, roughly, in the small cell", "above_the_lowest_eV": 2.34, "net_spin_μB": 1, "structure": "One Mo lies 1.16 Å along the normal and 0.99 Å sideways from a site of Mo, with 1 O at 1.70 Å, 4 Te at 2.60, 2.79, 2.86 and 3.26 Å, 2 Mo at 2.69 and 3.25 Å and 1 Sb at 3.15 Å. From it, that site's other neighbours are 2 Te at 3.52 and 4.55 Å. One Sb lies 0.39 Å along the normal and 0.93 Å sideways from a site of Mo, with 4 Te at 2.79 (×2), 2.98 and 3.08 Å and 3 Mo at 2.88, 3.10 and 3.15 Å. From it, that site's other neighbours are 1 Te at 3.84 Å. One O lies 0.79 Å outwards and 0.57 Å sideways from a site of Te, with 1 Mo at 1.70 Å. From it, that site's other neighbours are 1 Mo at 3.39 Å. Of the host's atoms, these have drawn together: Te–Te from 3.54 to 2.92 Å. The Sb and the O are 3.03 Å apart."}], "run_times": ["r²SCAN+rVV10 single point in our DFT code (36 atoms): 14 s on 4 vCPUs (AMD EPYC).", "r²SCAN+rVV10 rough relaxations of the search, up to eight in turn, in our DFT code, 22 runs (36 atoms): 63 to 3,119 s each on 4 vCPUs (AMD EPYC 9755).", "relaxations with a learned potential, and not DFT (36 atoms): 12 s on one shared H100.", "r²SCAN+rVV10 single point in our DFT code, 7 runs (108 atoms): 46 to 383 s each on 16 vCPUs (AMD EPYC, AMD EPYC 9755).", "r²SCAN+rVV10 relaxation in our DFT code, 14 runs (108 atoms): 250 to 960 s each on 16 vCPUs (AMD EPYC 9755, Intel Xeon Platinum 8488C).", "HSE06 single point in our DFT code (108 atoms): 408 s on 16 vCPUs (AMD EPYC).", "HSE06 relaxation in our DFT code, 13 runs (108 atoms): 20 to 73 s each on one H100.", "HSE06 search for a lower electronic state in our DFT code, 5 runs (108 atoms): 93 to 235 s each on one H100.", "r²SCAN+rVV10 search for a lower electronic state in our DFT code, 5 runs (108 atoms): 961 to 2,492 s each on 16 vCPUs (AMD EPYC 9755).", "screened hybrid single point in our DFT code (108 atoms): 43 s on one H200.", "screened hybrid single point with a search for a lower electronic state in our DFT code, 5 runs (108 atoms): 194 to 243 s each on one H100.", "rev-vdW-DF2 single point in our DFT code (108 atoms): 52 s on 16 vCPUs (AMD EPYC).", "rev-vdW-DF2 relaxation with a search for a lower electronic state in our DFT code, 5 runs (108 atoms): 288 to 1,737 s each on 16 vCPUs (AMD EPYC 9755).", "r²SCAN+rVV10 spin–orbit single point in our DFT code (108 atoms): 17 s on one H100.", "r²SCAN+rVV10 spin–orbit single point with a search for a lower electronic state in our DFT code, 5 runs (108 atoms): 30 to 92 s each on one H100.", "r²SCAN+rVV10 search for a lower electronic state in our DFT code, in which at least one calculation stopped for want of memory (108 atoms): 645 s on 16 vCPUs (AMD EPYC 9755).", "r²SCAN+rVV10 search for a lower electronic state in our DFT code (108 atoms): 90 s on one H100."]}